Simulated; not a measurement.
{"film": "amorphous In–Ga oxide (In:Ga = 1:1)", "defect": "one added H", "method": "Plane-wave PAW DFT in VASP 6.6.1, with the potentials In_d, Ga_d_GW, Zn, O and H, at 450 eV, in a periodic amorphous cell of about 72 metal atoms, made self-consistent at the one k-point (¼, ¼, ¼). Each run begins with a rough one in PBEsol, which in a charged cell gives a BRMIX warning, as it starts from neutral atoms. Every run is a single point at a structure that r²SCAN relaxed in our DFT code, in a cell that a learned potential had quenched. A defect's structure is a minimum from a search about one site. It needn't be the lowest there, nor its charge the stable one. The cell has one defect for about 100 O, and a uniform background cancels any charge. Its O are matched to the perfect film's by the least movement, which also names any vacant site, and a distance from the defect is from the nearest of that site and its H. r²SCAN and LAK are meta-GGAs, and HSE06 is a screened hybrid. A quadrupole coupling, as NMR sees it, is C_Q = eQV_zz/h, where V_zz is the largest principal value in size of the electric field gradient at the nucleus, with the atoms at rest and no spin. η is that tensor's asymmetry, from 0 to 1, and near 1 the sign of C_Q means little. Q is 2.85783 for ²H, −25.58 for ¹⁷O, 772 for ¹¹⁵In, 107 for ⁷¹Ga and 122 for ⁶⁷Zn, in mb (Pyykkö, Mol. Phys. 116, 1328, 2018), the last good to 8%. The cores are frozen, so their polarisation is left out. The atoms described are any H, any hydroxyl's O, the nearest metal to any H on metal and, where electrons are trapped, the nearby metal or pair of metals whose spheres gain most s electrons in r²SCAN. Beside an H, those must also match the metals that hold the electrons in our DFT code. If that leaves no O or no metal, the most changed one is added, which is that within 4 Å whose 1s level the defect moves most, up or down. In, Ga and Zn count as bonded to O within 2.65, 2.35 and 2.5 Å, and to H within 2.45, 2.2 and 2.25, and H to O within 1.3.", "film's_making": "The film is modelled by 8 cubic, periodic and stoichiometric cells of 180 atoms, with no surface and no hydrogen of their own. A learned potential cooled each from a melt, at 10 K/ps from 1,900 to 700 K, at no pressure. r²SCAN relaxed the cells to zero pressure, though a cube keeps a shear stress of about 1 GPa, and aged them: it put a vacancy (neutral, and +2) or a proton at each O, or a hydride beside each metal atom, relaxed, undid that and relaxed again, and kept any form that was over 0.04 eV lower with no O–O or metal–metal bond. A wider search can still find lower ones. A sputtered or ALD film isn't made so, and its structure may differ.", "known_errors": "Against PySCF's r²SCAN with all electrons in 11 small molecules, the gradients at In, Ga and Zn were on average 10 to 12% too small with the usual potentials, and 2 to 4% with semicore ones, which free the next s and p shells. With either they were about 4% too small at O, and 3% too large at H. In four cells of amorphous InGaZnO₄, semicore potentials raised In's by 10%, Ga's by 9% and Zn's by 4%. No value here is corrected for that. In five defects' cells with the usual potentials, a cutoff of 600 eV or four k-points moved an element's in r²SCAN by under 1% on average. No larger cell was tried, and no second code has repeated a film.", "lab_check": "Against seven measured couplings of Zn, Ga and O in crystalline oxides and hydroxides, r²SCAN's median miss was 20%, which misses our bar of 15%, LAK's 20% and HSE06's 18%. r²SCAN's were 20 to 26% too small at three Ga, 43% at the one Zn, and up to 17% too large at three O. With semicore potentials, which we tried afterwards, its median miss was 18%. We found none at In or H, or in a film.", "series": "Quadrupole couplings: added H atoms in amorphous In–Ga oxide (In:Ga = 1:1)", "cell": {"name": "cell 4, site 163", "atoms_with_no_defect": "In36 Ga36 O108", "side_Å": 13.31, "film's_density_g/cm³": 6.02}, "charge": "+1", "hydrogen_is": "a hydroxyl", "atoms_within_4_Å_of_the_defect_or_described_below,_by_their_numbers_in_this_cell,_xyz_in_Å": "H 180: 0.00 0.00 0.00; O 82: 0.66 -0.18 0.70; O 123: -1.10 0.06 -1.39; O 173: -2.08 -0.40 1.41; In 23: 1.50 1.61 1.29; In 27: -0.36 -1.09 2.40; Ga 38: -1.22 -1.77 -1.77; In 4: -2.71 0.78 -0.17; Ga 58: -0.22 1.16 -2.63; O 163: -1.63 2.51 -0.13; O 134: 1.45 0.48 -2.87; Ga 36: 2.84 0.51 -1.69; O 113: 2.84 1.75 -0.33; O 102: 0.39 -2.17 -2.53; Ga 43: 1.78 -2.60 -1.41; O 178: 3.05 -1.26 -1.10; O 93: -2.00 -2.88 -0.49; O 162: 1.00 -3.43 0.12; Ga 53: -2.89 -1.99 0.98; O 135: -0.34 0.65 3.58; O 99: 0.36 3.19 1.76; O 149: 1.50 -1.97 2.70; O 161: -1.43 -2.89 2.09", "nuclei": [{"nucleus": "²H of atom 180", "is": "a hydroxyl's H", "neighbours_(and_how_many_O_each_metal_has)": "nearest O at 0.981 and 1.78 Å; its O has In at 2.07 Å (4 O), In at 2.18 Å (5 O)", "C_Q_MHz": {"r²SCAN": 0.24, "LAK": 0.239, "HSE06": 0.241}, "η": {"r²SCAN": 0.07, "LAK": 0.07, "HSE06": 0.07}}, {"nucleus": "¹⁷O of atom 82", "is": "a hydroxyl's O", "neighbours_(and_how_many_O_each_metal_has)": "In at 2.07 Å (4 O), In at 2.18 Å (5 O); H at 0.981 Å", "from_the_defect_Å": 0.98, "in_the_perfect_film": "In at 2.00 Å (4 O), In at 2.04 Å (5 O)", "moved_from_there_Å": 0.18, "in_the_perfect_film_in_r²SCAN": {"C_Q_MHz": 5.78, "η": 0.6}, "C_Q_MHz": {"r²SCAN": 5.33, "LAK": -5.43, "HSE06": 5.43}, "η": {"r²SCAN": 0.97, "LAK": 0.93, "HSE06": 0.95}}, {"nucleus": "¹¹⁵In of atom 23", "is": "the most changed metal within 4 Å", "neighbours": "O at 2.00, 2.05, 2.07 and 2.11 Å; nearest metal In at 3.16 Å", "from_the_defect_Å": 2.55, "in_the_perfect_film": "O at 2.00, 2.02, 2.10 and 2.14 Å; nearest metal In at 3.19 Å", "moved_from_there_Å": 0.12, "in_the_perfect_film_in_r²SCAN": {"C_Q_MHz": 321, "η": 0.98}, "C_Q_MHz": {"r²SCAN": 302, "LAK": 297, "HSE06": 317}, "η": {"r²SCAN": 0.45, "LAK": 0.45, "HSE06": 0.45}}], "other_atoms_within_4_Å": {"columns": "the atom (and its neighbours), its distance from the defect in Å, C_Q in MHz in the perfect film in r²SCAN, the same here in r²SCAN, LAK and HSE06, and η here in r²SCAN", "rows": ["O 123 (InGa2) 1.78 6.33 4.23 3.97 4.38 0.88", "O 173 (In2Ga) 2.54 3.27 3.87 3.59 4.10 0.10", "In 27 (5 O) 2.66 182 264 264 278 0.25", "Ga 38 (4 O) 2.78 14.6 -13.5 -13.4 -14.0 0.60", "In 4 (5 O) 2.83 237 288 283 303 0.20", "Ga 58 (4 O) 2.88 21.1 17.4 17.4 18.2 0.96", "O 163 (In3) 3.00 4.36 4.24 3.94 4.43 0.29", "O 134 (InGa2) 3.25 5.10 5.00 4.69 5.18 0.56", "Ga 36 (4 O) 3.34 -12.1 -10.1 -10.1 -10.6 0.35", "O 113 (In2Ga) 3.35 4.67 4.99 4.58 5.21 0.52", "O 102 (InGa2) 3.36 5.87 5.87 5.51 6.08 0.26", "Ga 43 (4 O) 3.45 6.9 -6.8 -6.8 -7.1 0.83", "O 178 (InGa2) 3.48 6.42 6.16 5.70 6.41 0.37", "O 93 (In2Ga2) 3.55 3.10 3.02 2.94 3.02 0.89", "O 162 (InGa2) 3.58 5.67 5.59 5.19 5.83 0.29", "Ga 53 (5 O) 3.65 -19.0 -19.7 -19.8 -20.5 0.64", "O 135 (InGa2) 3.65 4.19 3.78 3.49 3.96 0.57", "O 99 (In2Ga) 3.66 5.62 5.68 5.23 5.91 0.31", "O 149 (InGa2) 3.66 5.72 5.85 5.37 6.11 0.25", "O 161 (In3Ga) 3.84 2.12 2.41 2.25 2.55 0.14"]}, "run_times": ["r²SCAN ground state, with core levels and field gradients, in VASP, 2 runs (180 to 181 atoms): 565 to 800 s each on 16 vCPUs (AMD EPYC, Intel Xeon).", "LAK ground state, with core levels and field gradients, in VASP (181 atoms): 1,010 s on 16 vCPUs (Intel Xeon).", "HSE06 ground state, with core levels and field gradients, in VASP (181 atoms): 2,707 s on 16 vCPUs (AMD EPYC)."]}